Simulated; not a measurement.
{"material": "amorphous SiO₂/largely crystalline HfO₂ with an oxide layer of 50% Dy and 50% Pa", "family": "dipole layers between amorphous silica and largely crystalline hafnia", "design": {"dopant": "Dy", "codopant": "Pa", "share": 50}, "added_cations_1e14_per_cm2": {"Dy": 3.63, "Pa": 3.63}, "method": "Learned potentials made this structure. NEP89 quenched the two films, and PET-MAD relaxed them, and then, with every mass set to 25 u, melted the middle of the stack at 5000 K, held it at 3200 K for 4.5 ps, cooled it to 1400 K in 9 ps and then to 100 K, and relaxed it. r²SCAN in our DFT code at 500 eV (PAW, Γ point, dipole correction) then relaxed it for up to 12 steps, towards 0.12 eV/Å. Atoms tagged 0 stayed where the potentials put them, and those tagged 2 moved as one body. The undoped stacks' and crystalline oxides' values were calculated beforehand in our DFT code, with the same PAW files. A threshold shift is the vacuum step of a blank, which is the same stack with a layer of HfO₂, less this stack's. The learned potential is poor for open 4f shells, so it melted Y in place of Dy, and only the DFT relaxation tells the two apart. There Dy is trivalent, with its 4f electrons held in the core, so their levels are left out of the gap.", "check_against_measurements": "This method missed its check: for six elements, differences between mean shifts were 0.32 V off, where 0.25 was allowed and predicting no change gives 0.44. That supports a large change's direction, and not its size. The other quantities are unchecked. Measured with Dy alone, in other stacks: about −0.25 V from a 1 nm cap, of which an unknown share reached the interface (Van Elshocht et al., Journal of Vacuum Science and Technology B 27, 209, 2009). No measured shift was compared for Pa.", "limits": "There is no silicon channel, gate metal or fixed charge, and the layer was put at the interface by hand. The potentials have no explicit long-range electrostatics. PET-MAD's energies favour large dipoles more than r²SCAN's do, so it probably exaggerates differences between layers. The slab's free faces can set its gap. The melt's height is fixed by an assumed volume for each oxide, which the added thickness mostly repeats.", "note": "This is one small glass. Its step scatters from glass to glass by 0.6 to 1.2 V, depending on the layer, so only the mean of many is a prediction. A state's shares are as our DFT code divides it among the atoms, and another division would give other shares.", "caution": "Some of these results are doubtful; see the notes after them.", "zero_of_the_shifts": "The blank only adds HfO₂ to HfO₂, which should shift nothing, yet its vacuum step lies 0.26 ± 0.05 V from that of the stack with no layer, for an unknown cause. So the zero of these shifts is unsure by about that much, and those from the blank were mostly more negative than the measured ones. This layer's mean shift is negative from the blank and positive from the stack with no layer, so the calculation doesn't show which way it moves a threshold.", "threshold_shift_of_all_cells_V": {"mean": -0.192, "standard_error": 0.068, "cells": 128, "mean_from_the_stack_with_no_layer": 0.073}, "r2SCAN": {"vacuum_step_hafnia_less_silica_eV": -2.524, "slab_gap_eV": 2.777, "highest_filled_state_shares": {"Si": 0.04, "O": 0.94, "Hf": 0.0, "Pa": 0.01, "Dy": 0.01}, "lowest_empty_state_shares": {"Si": 0.0, "O": 0.1, "Hf": 0.01, "Pa": 0.89, "Dy": 0.0}, "threshold_shift_V": 0.122, "largest_force_left_eV_per_angstrom": 0.103, "dopants": {"Dy": {"effective_coordination_number": 5.26, "oxygen_bond_angstrom": 2.268, "share_of_its_oxygens_on_Si": 0.83, "share_of_its_oxygens_on_Hf": 0.0}, "Pa": {"effective_coordination_number": 5.32, "oxygen_bond_angstrom": 2.165, "share_of_its_oxygens_on_Si": 0.45, "share_of_its_oxygens_on_Hf": 0.4}}, "Si_O_Si_bridges": 37, "oxygens_on_one_Si": 22, "O_O_bonds": 0}, "structure_from_the_learned_potentials": {"cell_angstrom": [10.5, 10.5, 30.0], "elements": "Si O O O O O Si Si Si O O Si O O O O Si O Si O O Si Si O O O Si O O Si O O Si Si O Si O Si O O Si Si Si O O O O O Si O O O O O O O O O Si O O O Si O Si O Si O O O Si O Hf Hf Hf O O O O O O O O O O O O Hf Hf Hf O O Hf Hf Hf O Hf Hf O Hf Hf O O O O O Hf O O O Hf Hf O Hf O O O Hf O Hf O O O O O O O O Hf O O O O O O Hf Hf Hf O Hf O O O O O Pa Dy O O Dy O O Dy O O O O O O O Dy O Pa O O Pa Pa O", "tags": "111000101110100101011000000101000111100011001001010100101011011010010101222211222112211111121122212121211122111121112212211112222212212122211122111111111111111111111111", "positions_angstrom": [[3.086, 5.355, 15.619], [8.828, 5.194, 10.129], [4.294, 2.404, 14.105], [1.648, 9.165, 5.874], [3.771, 7.743, 5.496], [7.476, 1.032, 6.137], [8.688, 4.478, 16.38], [8.667, 5.42, 8.55], [5.255, 1.375, 14.97], [8.487, 3.633, 12.921], [8.873, 6.608, 12.705], [5.131, 8.196, 6.283], [0.322, 7.642, 13.935], [7.151, 5.95, 8.43], [3.136, 3.356, 7.439], [5.154, 6.8, 12.152], [9.757, 3.975, 6.527], [0.487, 4.555, 12.044], [4.71, 3.02, 7.411], [6.054, 3.983, 11.0], [1.9, 4.231, 9.697], [0.182, 9.459, 6.49], [2.316, 7.725, 6.192], [6.136, 0.165, 8.159], [9.752, 8.157, 6.152], [8.655, 4.036, 7.716], [6.038, 0.501, 6.599], [8.651, 0.757, 12.253], [9.465, 2.635, 5.722], [1.889, 4.437, 11.338], [4.958, 1.707, 6.473], [1.26, 6.576, 5.773], [10.224, 6.617, 6.337], [3.618, 2.062, 12.646], [3.913, 6.195, 14.471], [5.723, 2.534, 10.418], [3.249, 8.396, 12.535], [5.891, 5.716, 7.441], [1.317, 1.88, 8.741], [0.708, 3.971, 7.245], [6.718, 0.001, 9.697], [5.328, 6.611, 13.81], [0.189, 0.71, 8.899], [9.818, 6.382, 7.909], [9.85, 8.995, 12.024], [0.458, 9.828, 8.066], [9.933, 0.17, 5.774], [6.966, 1.55, 10.18], [9.016, 1.282, 6.49], [6.508, 5.544, 13.865], [6.062, 6.858, 6.267], [0.052, 0.368, 10.457], [9.345, 1.273, 8.111], [4.539, 5.926, 8.333], [4.818, 1.787, 11.554], [2.402, 7.455, 7.802], [2.717, 5.808, 11.668], [9.585, 5.311, 5.599], [9.394, 8.015, 13.293], [3.598, 7.672, 10.129], [4.741, 8.423, 7.854], [5.738, 9.736, 10.704], [3.622, 7.114, 11.63], [5.104, 2.772, 8.955], [9.197, 10.27, 11.171], [5.697, 9.625, 5.776], [1.774, 3.389, 8.31], [1.749, 4.773, 15.026], [5.662, 4.224, 6.841], [5.929, 6.712, 16.866], [3.788, 7.325, 8.609], [8.209, 9.823, 9.949], [4.334, 4.579, 24.064], [7.834, 9.831, 24.083], [6.084, 1.914, 22.968], [7.834, 0.799, 22.69], [6.316, 4.382, 19.518], [9.541, 2.045, 20.792], [6.086, 8.537, 24.452], [4.335, 3.326, 22.48], [7.838, 8.581, 22.497], [5.69, 1.697, 16.481], [2.518, 9.993, 20.53], [6.082, 5.726, 24.497], [6.081, 0.48, 24.504], [4.142, 4.36, 16.349], [6.087, 2.213, 20.918], [2.602, 6.407, 18.801], [4.287, 8.735, 20.383], [5.582, 4.889, 17.551], [6.08, 7.792, 20.782], [4.334, 0.798, 22.682], [9.822, 6.038, 19.133], [0.695, 3.347, 20.367], [4.334, 9.833, 24.079], [0.834, 0.8, 22.683], [0.834, 4.58, 24.07], [7.771, 3.295, 20.328], [4.337, 8.578, 22.496], [6.123, 0.793, 18.223], [7.833, 4.579, 24.068], [7.674, 10.02, 18.99], [2.584, 0.483, 24.5], [2.174, 8.93, 15.355], [2.949, 10.496, 17.332], [1.239, 5.009, 19.475], [2.586, 7.169, 22.977], [9.581, 3.287, 24.443], [6.02, 9.521, 17.006], [9.515, 0.728, 17.033], [4.517, 3.398, 20.293], [0.833, 8.776, 20.347], [9.587, 8.539, 24.453], [7.949, 8.476, 20.257], [3.899, 8.001, 18.552], [9.388, 4.554, 20.451], [7.835, 6.054, 22.684], [9.584, 1.917, 22.972], [8.174, 7.194, 18.681], [9.586, 7.17, 22.978], [2.586, 5.728, 24.497], [3.986, 5.009, 19.157], [4.882, 10.387, 19.522], [9.644, 7.313, 20.858], [2.626, 2.464, 20.777], [2.586, 3.287, 24.435], [0.83, 3.327, 22.486], [9.585, 0.482, 24.504], [2.584, 1.916, 22.966], [7.834, 3.327, 22.483], [2.602, 7.385, 20.783], [9.584, 5.727, 24.498], [0.836, 6.052, 22.684], [4.413, 10.443, 14.939], [0.835, 8.578, 22.496], [9.451, 0.74, 19.089], [0.834, 9.834, 24.079], [6.085, 7.17, 22.976], [6.083, 3.285, 24.437], [2.665, 0.902, 19.089], [9.42, 3.494, 15.342], [0.171, 0.291, 14.51], [4.336, 6.052, 22.679], [2.584, 8.54, 24.45], [9.573, 8.466, 16.706], [7.694, 7.839, 16.273], [1.485, 9.508, 13.175], [2.992, 0.571, 12.73], [9.521, 4.687, 17.743], [10.444, 5.176, 14.003], [2.776, 6.499, 16.793], [2.706, 3.218, 12.048], [5.108, 9.838, 12.717], [6.529, 1.003, 14.039], [8.711, 5.986, 15.659], [5.602, 8.11, 14.427], [0.792, 7.445, 18.784], [9.593, 9.81, 20.569], [0.882, 2.007, 18.909], [7.164, 4.099, 16.745], [8.632, 1.722, 14.096], [7.767, 2.011, 18.789], [0.553, 10.025, 16.406], [0.734, 10.058, 18.675], [4.341, 2.174, 18.763], [7.576, 5.099, 11.912], [4.081, 8.833, 16.333], [8.293, 8.652, 14.286]]}, "structure_after_r2SCAN": {"cell_angstrom": [10.5, 10.5, 30.0], "elements": "Si O O O O O Si Si Si O O Si O O O O Si O Si O O Si Si O O O Si O O Si O O Si Si O Si O Si O O Si Si Si O O O O O Si O O O O O O O O O Si O O O Si O Si O Si O O O Si O Hf Hf Hf O O O O O O O O O O O O Hf Hf Hf O O Hf Hf Hf O Hf Hf O Hf Hf O O O O O Hf O O O Hf Hf O Hf O O O Hf O Hf O O O O O O O O Hf O O O O O O Hf Hf Hf O Hf O O O O O Pa Dy O O Dy O O Dy O O O O O O O Dy O Pa O O Pa Pa O", "tags": "111000101110100101011000000101000111100011001001010100101011011010010101222211222112211111121122212121211122111121112212211112222212212122211122111111111111111111111111", "positions_angstrom": [[3.015, 5.543, 15.546], [8.799, 5.228, 10.146], [4.304, 2.595, 13.967], [1.648, 9.165, 5.874], [3.771, 7.743, 5.496], [7.476, 1.032, 6.137], [8.574, 4.666, 16.524], [8.667, 5.42, 8.55], [5.326, 1.634, 14.835], [8.465, 3.945, 12.995], [8.891, 6.689, 12.614], [5.131, 8.196, 6.283], [0.216, 7.787, 13.963], [7.151, 5.95, 8.43], [3.136, 3.356, 7.439], [5.06, 6.873, 12.094], [9.757, 3.975, 6.527], [0.475, 4.524, 12.135], [4.71, 3.02, 7.411], [6.071, 3.943, 11.077], [1.811, 4.28, 9.671], [0.182, 9.459, 6.49], [2.316, 7.725, 6.192], [6.136, 0.165, 8.159], [9.752, 8.157, 6.152], [8.655, 4.036, 7.716], [6.038, 0.501, 6.599], [8.715, 0.999, 12.19], [9.465, 2.635, 5.722], [1.815, 4.494, 11.303], [4.958, 1.707, 6.473], [1.26, 6.576, 5.773], [10.224, 6.617, 6.337], [3.583, 2.15, 12.564], [3.87, 6.113, 14.28], [5.719, 2.526, 10.411], [3.1, 8.473, 12.458], [5.891, 5.716, 7.441], [1.317, 1.88, 8.741], [0.708, 3.971, 7.245], [6.708, 0.005, 9.685], [5.249, 6.748, 13.753], [0.189, 0.71, 8.899], [9.818, 6.382, 7.909], [9.742, 9.13, 12.069], [0.458, 9.828, 8.066], [9.933, 0.17, 5.774], [6.956, 1.549, 10.172], [9.016, 1.282, 6.49], [6.571, 5.873, 13.845], [6.062, 6.858, 6.267], [0.073, 0.371, 10.461], [9.345, 1.273, 8.111], [4.539, 5.926, 8.333], [4.767, 1.733, 11.492], [2.402, 7.455, 7.802], [2.584, 5.903, 11.599], [9.585, 5.311, 5.599], [9.294, 8.101, 13.281], [3.587, 7.744, 10.104], [4.741, 8.423, 7.854], [5.734, 9.727, 10.686], [3.517, 7.176, 11.589], [5.104, 2.772, 8.955], [9.17, 10.405, 11.172], [5.697, 9.625, 5.776], [1.774, 3.389, 8.31], [1.61, 5.0, 15.108], [5.662, 4.224, 6.841], [5.9, 7.026, 16.755], [3.788, 7.325, 8.609], [8.205, 9.864, 9.974], [4.387, 5.047, 23.886], [7.887, 10.299, 23.904], [6.137, 2.382, 22.789], [7.887, 1.267, 22.512], [6.334, 4.838, 19.344], [9.596, 2.498, 20.565], [6.138, 9.005, 24.273], [4.388, 3.794, 22.301], [7.89, 9.049, 22.319], [5.639, 1.976, 16.368], [2.534, 10.392, 20.328], [6.135, 6.194, 24.318], [6.134, 0.948, 24.325], [3.994, 4.546, 16.365], [6.207, 2.711, 20.752], [2.588, 6.783, 18.613], [4.288, 9.121, 20.205], [5.493, 5.212, 17.424], [6.109, 8.231, 20.613], [4.387, 1.266, 22.504], [9.818, 6.37, 19.045], [0.767, 3.732, 20.174], [4.386, 10.301, 23.901], [0.886, 1.268, 22.505], [0.887, 5.048, 23.891], [7.892, 3.803, 20.042], [4.389, 9.046, 22.317], [6.154, 1.14, 18.074], [7.885, 5.047, 23.889], [7.725, 10.349, 18.778], [2.637, 0.951, 24.322], [2.149, 9.305, 15.24], [2.946, 10.87, 17.184], [1.188, 5.312, 19.058], [2.638, 7.637, 22.798], [9.633, 3.755, 24.264], [6.008, 9.798, 16.888], [9.569, 1.221, 16.879], [4.607, 3.826, 20.171], [0.845, 9.176, 20.156], [9.64, 9.007, 24.274], [7.982, 8.896, 20.112], [3.84, 8.414, 18.378], [9.536, 5.044, 20.522], [7.887, 6.522, 22.506], [9.636, 2.385, 22.793], [8.189, 7.561, 18.568], [9.638, 7.638, 22.799], [2.639, 6.196, 24.319], [3.97, 5.435, 19.091], [4.876, 10.792, 19.376], [9.681, 7.731, 20.672], [2.689, 2.898, 20.615], [2.638, 3.755, 24.257], [0.882, 3.795, 22.307], [9.638, 0.95, 24.326], [2.637, 2.384, 22.787], [7.886, 3.795, 22.304], [2.617, 7.778, 20.605], [9.637, 6.195, 24.319], [0.888, 6.52, 22.505], [4.516, 10.69, 14.793], [0.887, 9.046, 22.317], [9.466, 1.138, 18.929], [0.887, 10.302, 23.9], [6.138, 7.638, 22.797], [6.136, 3.753, 24.258], [2.797, 1.332, 18.926], [9.392, 3.776, 15.473], [0.148, 0.574, 14.383], [4.388, 6.52, 22.5], [2.637, 9.008, 24.271], [9.505, 9.011, 16.553], [7.719, 8.149, 16.347], [1.347, 9.632, 13.087], [2.889, 0.693, 12.704], [9.034, 4.659, 18.121], [10.331, 5.329, 14.009], [2.879, 6.842, 16.607], [2.755, 3.322, 11.919], [4.872, 9.91, 12.592], [6.667, 1.35, 14.013], [8.84, 6.245, 16.07], [5.292, 8.283, 14.332], [0.778, 7.786, 18.633], [9.612, 10.237, 20.445], [0.973, 2.335, 18.765], [6.995, 4.353, 16.555], [8.718, 1.997, 14.046], [7.742, 2.334, 18.654], [0.61, 10.496, 16.303], [0.665, 10.379, 18.493], [4.438, 2.603, 18.632], [7.497, 5.263, 11.856], [4.081, 9.133, 16.19], [8.112, 8.641, 14.228]]}, "notes_on_the_results": {"known_limit": "Where our DFT code holds a lanthanide's 4f shell in the core, it uses pslibrary's PAW files with an added f projector. That projector was set by agreement with VASP, so a repeat in VASP isn't wholly independent. "}, "run_times": ["melt and quench of 2 cells with the learned potential PET-MAD, 64 runs (168 atoms): 2,068 to 5,717 s each on 4 vCPUs (AMD EPYC, Intel Xeon).", "r²SCAN relaxation in our DFT code, 128 runs (168 atoms): 324 to 1,745 s each on 16 vCPUs (AMD EPYC, Intel Xeon).", "HSE06 single point in our DFT code, 4 runs (168 atoms): 558 to 1,203 s each on 16 vCPUs (AMD EPYC, Intel Xeon)."]}